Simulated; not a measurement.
{"formula": "CaCu2O3", "space_group": "Cmmm", "property": "magnetic ordering temperature, exchange couplings and magnons", "method": {"name": "r²SCAN linear response, with a classical Monte Carlo", "program": "The DFT code and UppASD 6.0.2"}, "notes": ["The spins are turned slightly, with all the electrons free to relax, and the energy is mapped on E = −Σ J e·e over pairs of unit vectors, so a positive J favours parallel spins.", "The magnons are from linear spin-wave theory without anisotropy.", "The response leaves out the U with which the crystal was relaxed.", "The Curie–Weiss temperature is much rougher than an ordering temperature, and can have the wrong sign where couplings compete.", "A coupling's neighbours are the number of such pairs that an atom of its first site has, on average.", "With the same couplings, quantum spins S would have mean-field and Curie–Weiss temperatures (S + 1)/S times as large as these classical ones.", "The remaining notes are on the crystal's structure and ground state.", "In our tests on ten oxides and oxychlorides of divalent Cu, the gap in r²SCAN with a U missed measured ones by 0.4 eV on average, and was from 1.0 too narrow to 0.4 too wide.", "r²SCAN+U can choose the wrong magnetic order, or give one to a crystal that really has none."], "caution": "Some of these results are doubtful; see the notes after them.", "values": {"neel_temperature_K": null, "mean_field_temperature_K": 490, "curie_weiss_temperature_K": -303, "model_keeps_the_order": true, "magnon_bandwidth_meV": 418, "fastest_magnon_speed_km_per_s": 200, "slowest_magnon_speed_km_per_s": 8.7, "mean_spins_with_what_they_induce_μB": {"Cu": 0.67}, "chief_couplings": [{"pair": "Cu–Cu", "distance_Å": 2.72, "neighbours": 2, "spins": "half opposed", "J_meV": 4.4}, {"pair": "Cu–Cu", "distance_Å": 3.21, "neighbours": 2, "spins": "opposed", "J_meV": -0.7}, {"pair": "Cu–Cu", "distance_Å": 3.81, "neighbours": 1, "spins": "opposed", "J_meV": -16.9}, {"pair": "Cu–Cu", "distance_Å": 3.88, "neighbours": 2, "spins": "opposed", "J_meV": -40.2}, {"pair": "Cu–Cu", "distance_Å": 5.43, "neighbours": 2, "spins": "parallel", "J_meV": 9.8}, {"pair": "Cu–Cu", "distance_Å": 8.64, "neighbours": 2, "spins": "opposed", "J_meV": -4.1}]}, "structure": {"cell": {"a": 3.879, "b": 11.436, "c": 3.215}, "sites": [["Ca", "2a", 0, 0, 0], ["Cu", "4j", 0, 0.3336, 0.5], ["O", "2c", 0.5, 0, 0.5], ["O", "4j", 0, 0.1656, 0.5]], "relaxed_in": "r²SCAN+U (U = 3 eV on Cu)", "starting_structure": "a calculated one from the Open Quantum Materials Database"}, "ground_state": {"method": "r²SCAN+U", "program": "dft", "energy_above_hull_meV_per_atom": 39, "magnetic_order": "antiferromagnetic"}, "notes_on_the_results": {"notes": ["In this calculation it is an insulator.", "All of one atom's couplings add up to: Cu +126 meV. In such a sum each counts as positive where it favours this order. The model fades them out between 7 and 14 Å, and each sum is of the faded ones, though the chief couplings are given whole. In the model, parallel spins lie 102 meV per spin above this order, with the structure held.", "In the model this order is stable against every small turn, so no spiral, canting or other order lies lower.", "In a classical Monte Carlo (UppASD) it orders at 132 K, against 490 K in mean field. In two directions or three the order has next to no stiffness against a slow twist, since its couplings are weak there, or cancel. The Monte Carlo's figure then rests on what little holds the order together, and on the shape of the sample that was simulated, so it isn't given as a value. Whether and where the real crystal orders would also depend on quantum fluctuations and on the anisotropy, which is left out.", "The response is on a k-mesh of 147 points, with a smearing of 0.05 eV.", "On Cu, r²SCAN's magnons are probably too high, as Sr₂CuO₂Cl₂'s are by nearly half.", "The remaining notes are on the crystal's structure and ground state.", "Another structure of this formula, one from the Materials Project in space group Pmmn, lies 9 meV per atom below the crystal."]}, "run_times": {"this_property": ["r²SCAN single point (12 atoms, 147 k-points, spin-polarised, light settings): 38 s on 4 vCPUs (AMD EPYC).", "r²SCAN single point with exchange couplings (12 atoms, 147 k-points, spin-polarised): 54 s on 16 vCPUs (Intel Xeon).", "UppASD, classical Heisenberg Monte Carlo temperature scan with the model's ground state and spin waves (4 spins and 656 couplings per cell, supercells of some thousands of spins): 4.3 min on 2 vCPUs (AMD EPYC).", "Together these used 25 vCPU-minutes."]}}